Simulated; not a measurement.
{"formula": "AgTaO3", "space_group": "R-3c", "property": "point defect", "of": {"defect": "Sr on Ag's site"}, "method": {"name": "HSE06 supercell at one k-point, with the atoms held where r²SCAN left them after a search in PBEsol, and corrected for its size", "program": "VASP 6.6.1, with our DFT code for the band gap and the permittivities, and pydefect 0.10.1 for the correction"}, "notes": ["Only the nearest neighbours are listed, so longer bonds may be left out.", "A shallow level's depth isn't the hybrid's own, since the model takes its mass and permittivity from the study in r²SCAN. In such a compound of Ta, HSE06's gap may be too wide as well as too narrow, and the levels' depths err with it.", "The remaining notes are on the crystal's structure and ground state.", "r²SCAN puts Cu's and Ag's filled d levels too high, so such a compound's gap is typically 0.8 to 1.5 eV too narrow, and can close."], "caution": "Some of these results are doubtful; see the notes after them.", "structure": {"cell": {"a": 5.522, "c": 13.763}, "sites": [["Ag", "6a", 0, 0, 0.25], ["Ta", "6b", 0, 0, 0], ["O", "18e", 0.442, 0, 0.25]], "relaxed_in": "r²SCAN", "starting_structure": "a calculated one from the Materials Project"}, "values": {"host_band_gap_eV": 3.37, "stable_charges": [1, 0], "further_charges_may_be_stable": true, "transition_levels": [{"charges": "+1/0", "above_valence_band_eV": 3.37, "below_conduction_band_eV": 0.0, "kind": "shallow donor"}]}, "ground_state": {"method": "r²SCAN", "program": "our DFT code", "energy_above_hull_meV_per_atom": 0, "magnetic_order": "none"}, "notes_on_the_results": {"notes": ["Charges from +1 to −1 were calculated, in a supercell of 60 atoms whose images lie 9.6 Å apart. There, at one mean-value k-point, away from Γ, VASP relaxed ten defect structures with PBEsol, and then, with r²SCAN, the best at each charge that the defect held. A relaxation stops, often at its first step in the second functional, once it is predicted to gain under 4 meV more in the first or 8 meV in the second, and that gain is counted. One that runs out of steps may have up to 50 meV left. The size correction (after Kumagai and Oba) uses a static permittivity taken as over 200. In our DFT code's perturbation theory with r²SCAN a polar vibration is too near zero in frequency to fix the permittivity, and that vibration is taken as real and very soft.", "VASP then ran HSE06 on two of the defect's structures and on the perfect cell, with the atoms held. Those are the states that were stable in r²SCAN or might become so, and the hybrid hasn't tested any other charge. The valence-band top is the perfect cell's highest level, moved by r²SCAN's step from its k-point to the true top, and the gap of 3.4 eV is HSE06's by our DFT code. These values leave out spin–orbit coupling, which narrows the ground state's gap by 0.06 eV.", "As the Fermi level rises through the gap, the defect's charge goes from +1 to 0. (+1/0) is shallow: no deeper state of its electron was found, and a hydrogen-like model with a calculated band mass of 0.48 free-electron masses binds it by under 0.01 eV. No negative state was found to be stable in the gap.", "Counting from the valence-band top, the study from r²SCAN's energies, in the same gap, has (+1/0) shallow, under 0.01 eV from the conduction-band bottom by a hydrogen-like model.", "At a charge of +1, it has 12 O at 2.50 to 3.02 Å, where Ag had 12 O at 2.44 to 3.08 Å.", "In HSE06 some of the charge is in a band at a charge of 0, so that state is left out.", "At a charge of −1 the extra electrons spread widely from each of the search's usual starting structures that settled in PBEsol, whose conduction band lies too low. So four distorted starting structures were relaxed again at a k-point where that band lies 0.05 eV higher. None gave a settled structure with those electrons localised in the gap. A DX centre isn't ruled out.", "These further numbers aren't settled. A state at a charge of 0 isn't counted, since some of the charge is in a band. If it is counted, then by HSE06's own states, at +1 and 0, (+1/0) lies 0.45 eV inside the conduction band. The energy of so spread an electron depends on the cell. At its one k-point, the perfect crystal's lowest empty level lies 0.58 eV above the conduction-band bottom, and the electron gains up to 0.18 eV by exchange with itself."], "on_the_method": {"known_error": "Twenty donors' levels were 0.13 eV from measured ones on average, but the eight deeper than 0.1 eV were 0.3 off and the worst 1.2."}}, "run_times": {"this_property": ["Our DFT code, HSE06 single point with band energies (10 atoms, 4×4×4 k-mesh, bands at 2 k-points): 22 s on 16 vCPUs (AMD EPYC).", "Our DFT code, r²SCAN single point with band energies (10 atoms, 196 k-points, bands at 4 k-points): 9 s on 4 vCPUs (AMD EPYC).", "Our DFT code, r²SCAN DFPT Γ-point phonons, permittivity and Born charges with their ground state (10 atoms, 5×5×5 k-mesh, further k-points of its own for the field's response): 20 s on 16 vCPUs (AMD EPYC).", "Our DFT code, r²SCAN DFPT Γ-point phonons with their ground state (10 atoms, 8×8×8 k-mesh): 35 s on 16 vCPUs (AMD EPYC).", "pydefect, finite-size charge corrections, 12 runs: 2 to 3 s each on 4 vCPUs, summing to 27 s.", "Its runs, timed or not, include those on the perfect crystal, and the semilocal search for the defect's structures."]}}